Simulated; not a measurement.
{"formula": "BeF2", "space_group": "P6_222", "property": "elastic stiffness", "method": {"name": "r²SCAN, from the stresses under small strains with the atoms relaxed, at 0 K", "program": "dft", "known_error": "In our tests of r²SCAN on semiconductors and insulators without moments, the bulk modulus was typically 6% from the measured one (167 crystals), and the shear modulus 4%, mostly too high (57)."}, "notes": ["The remaining notes are on the crystal's structure and ground state.", "A real form can lie above another if it is made at high pressure or temperature. DFT can also misrank two forms, as r²SCAN puts rutile above anatase, and hcp Co above bcc.", "The gap of a halide in r²SCAN is typically 25 to 35% too narrow, by our tests."], "caution": "Some of these results are doubtful; see the notes after them.", "structure": {"cell": {"a": 4.862, "c": 5.33}, "sites": [["Be", "3c", 0.5, 0, 0], ["F", "6j", 0.2093, 0.4186, 0.5]], "relaxed_in": "r²SCAN", "starting_structure": "a calculated one from the Materials Project"}, "values": {"bulk_modulus_GPa": null, "shear_modulus_GPa": null, "young_modulus_GPa": null, "poisson_ratio": null, "elastically_stable": null, "elastic_constants_GPa": null, "density_g_per_cm3": 2.15}, "measured": ["Measured on BeF2 (amorphous): density 1.986 g/cm³ (298 K)."], "ground_state": {"method": "r²SCAN", "program": "dft", "energy_above_hull_meV_per_atom": 10, "magnetic_order": "none"}, "notes_on_the_results": {"notes": ["A strain of about 1% moves atoms by up to 0.30 Å, and that cell ends about 3 meV per atom below the relaxed crystal. So the crystal is unstable, or only a small barrier keeps it from a lower structure, and there are no reliable elastic constants. Atoms of the site F move furthest, one of them roughly along [111], under the strain ε₁ = −0.2%, ε₂ = −0.8%, ε₄ = −0.8%, ε₅ = +1.3%, ε₆ = −0.9% (x along a and y in the plane of a and b).", "A linear fit to the stresses all the same gives, in GPa, C₁₁ = 29.2, C₁₂ = 6.8, C₁₃ = 37.5, C₃₃ = 105, C₄₄ = 17.3 (atoms relaxed under strains of about 1%, x along a and y in the plane of a and b). Hill's mean of those gives a bulk modulus of 23.2 GPa and a shear modulus of 12.1 GPa. These numbers may be far off, and don't count as results.", "That fit includes the lower structure's stress, so its numbers aren't this crystal's.", "The remaining notes are on the crystal's structure and ground state.", "The crystal lies 10 meV per atom above another structure of this formula, a measured one (COD 4324085) in space group P3_121."]}, "run_times": {"this_property": ["r²SCAN relaxation in a fixed cell for the elastic constants, 2 runs (9 atoms, 6×6×6 k-mesh, 3 steps): 9 s each on 4 vCPUs (AMD EPYC).", "r²SCAN relaxation in a fixed cell for the elastic constants, 2 runs (9 atoms, 6×6×6 k-mesh): 9 s (9 steps) and 14 s (8 steps) on 16 vCPUs (AMD EPYC).", "Together these used 7.3 vCPU-minutes."]}}